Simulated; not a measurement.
{"formula": "La5Ta2O12", "space_group": "C2/m", "property": "surface energy and band edges", "of": {"face": "(0 0 1)", "terminations": ["La, with 2 O at 0.46 Å beneath it as cut", "O, with LaO at 0.11 Å beneath it as cut"]}, "method": {"name": "r²SCAN on a slab, with HSE06 for the band edges that are marked so", "program": "dft"}, "notes": ["Those differ slightly, which adds to the error of any difference between the runs, and can by itself fail a check.", "The cut breaks 15.1 La–O (2.44 to 2.58 Å) bonds per nm², for the two new faces together.", "The slab's two sides differ, so its energy and stress are their means, and any pair of numbers is in the order of the terminations.", "The slab is bare and stoichiometric. A learned potential (PET-OMat) chose its cut and starting positions, from which r²SCAN relaxed it, with its middle held.", "The values leave out spin–orbit coupling.", "The remaining notes are on the crystal's structure and ground state.", "r²SCAN can choose the wrong magnetic order, or give one to a crystal that really has none."], "caution": "Some of these results are doubtful; see the notes after them.", "values": {"mean_surface_energy_J_per_m2": null, "ionisation_energy_eV": null, "electron_affinity_eV": null}, "structure": {"cell": {"a": 12.987, "b": 6.112, "c": 7.847, "beta": 107.43}, "sites": [["La", "2a", 0, 0, 0], ["La", "4i", 0.3073, 0, 0.1406], ["La", "4i", 0.3076, 0, 0.6685], ["Ta", "4h", 0, 0.2348, 0.5], ["O", "4i", 0.0014, 0, 0.6844], ["O", "4i", 0.4989, 0, 0.6717], ["O", "8j", 0.156, 0.2494, 0.0788], ["O", "8j", 0.1577, 0.2606, 0.5777]], "relaxed_in": "r²SCAN", "starting_structure": "a calculated one from the Alexandria database", "slab": {"atoms": 114, "thickness_A": 22.5, "surface_cell": {"a": 7.18, "b": 11.23, "gamma": 100.1}}}, "ground_state": {"method": "r²SCAN", "program": "dft", "energy_above_hull_meV_per_atom": 38, "magnetic_order": "antiferromagnetic"}, "notes_on_the_results": {"notes": ["The slab, or the cell that it's set against, may not have kept the crystal's state of spins and orbitals, since the slab has under a quarter of that cell's gap. So its figures are unreliable, and none is given as a value.", "The remaining notes are on the crystal's structure and ground state.", "Where a spin is spread over several atoms, as here, the gap in r²SCAN was typically about half of HSE06's in our tests."], "on_the_method": {"known_error": "None applies, since it gives no value."}}, "run_times": {"this_property": ["The learned potential PET-OMat, first guess at the structure, which DFT may not use (38 atoms): 7 s on 4 vCPUs (AMD EPYC).", "The learned potential PET-OMat, screening and relaxations of candidate slabs, 4 runs: from 61 s (at most 96 atoms, 1 face) to 6.8 min (at most 200 atoms, 7 faces) on 16 vCPUs, summing to 14 min.", "r²SCAN relaxation in a fixed cell (152 atoms, 4 k-points, spin-polarised, cell with vacuum, 8 steps): 17 s on one H100 GPU.", "r²SCAN relaxation in a fixed cell, 3 runs (spin-polarised, cell with vacuum): from 7.2 min (152 atoms, 4 k-points, 8 steps) to 16 min (228 atoms, 4 k-points, 13 steps) on 32 vCPUs (AMD EPYC), summing to 38 min.", "r²SCAN relaxation in a fixed cell, 4 runs (spin-polarised, cell with vacuum): from 2.2 min (76 atoms, 24 k-points, 2 steps) to 17 min (76 atoms, 8 k-points, 17 steps) on 16 vCPUs (AMD EPYC), summing to 31 min.", "r²SCAN single point, 10 runs: from 32 s (38 atoms, 60 k-points, spin-polarised) to 11 min (114 atoms, 48 k-points, spin-polarised, cell with vacuum) on 16 vCPUs, summing to 39 min.", "r²SCAN single point (38 atoms, 66 k-points, spin-polarised): 58 s on 4 vCPUs (AMD EPYC 9R45).", "r²SCAN single point (38 atoms, 66 k-points): 3 s on one H100 GPU.", "r²SCAN single point, 2 runs (40 k-points, spin-polarised, cell with vacuum): 7.5 min (76 atoms) and 9.8 min (114 atoms) on 32 vCPUs (AMD EPYC).", "r²SCAN single point with band energies, 3 runs (spin-polarised): from 17 s (38 atoms, 18 k-points, bands at 1 k-point) to 21 min (228 atoms, 6 k-points, bands at 14 k-points, cell with vacuum) on 16 vCPUs (AMD EPYC), summing to 21 min.", "r²SCAN relaxation in a fixed cell, with its SCF unconverged (76 atoms, 24 k-points, spin-polarised, cell with vacuum): 94 min on 16 vCPUs (AMD EPYC).", "r²SCAN relaxation in a fixed cell (76 atoms, 24 k-points, spin-polarised, cell with vacuum, 4 steps): 2.7 h on 32 vCPUs (Intel Xeon).", "r²SCAN single point (114 atoms, 40 k-points, spin-polarised, cell with vacuum): 3.7 h on 32 vCPUs (AMD EPYC).", "HSE06 single point with band energies (38 atoms, 18 k-points, bands at 6 k-points, spin-polarised): 1.9 min on 32 vCPUs (AMD EPYC).", "HSE06 single point, 2 runs (76 atoms, spin-polarised, cell with vacuum): 2.6 h (6 k-points) and 3.5 h (9 k-points) on 32 vCPUs (AMD EPYC).", "Together these used 481 vCPU-hours and 20 s of an H100.", "These runs were for 3 cuts of its faces together."]}}